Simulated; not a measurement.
{"formula": "Ca7Ge3N2", "space_group": "Cmmm", "property": "plasma frequency and Fermi velocity", "method": {"name": "r²SCAN", "program": "The DFT code and BoltzTraP2 26.3.1", "known_error": "In our tests on 28 metals, its plasma frequencies missed the measured ones by 13% in the median and were mostly too high, most of all in the magnets Fe and FeSn, at 1.7 and 2.6 times the measured."}, "notes": ["BoltzTraP2 interpolated the bands from 930 irreducible k-points. The sums over the Fermi surface are at 300 K, without spin–orbit coupling. The plasma frequency is Drude's, unscreened. All electrons are taken to have one mean free path λ, which isn't calculated. Correlations that make electrons heavier are left out."], "structure": {"cell": {"a": 4.721, "b": 23.521, "c": 4.799}, "sites": [["Ca", "2a", 0, 0, 0], ["Ca", "4i", 0, 0.2005, 0], ["Ca", "4i", 0, 0.4029, 0], ["Ca", "4j", 0, 0.0944, 0.5], ["Ge", "2c", 0.5, 0, 0.5], ["Ge", "4j", 0, 0.2862, 0.5], ["N", "4i", 0, 0.1044, 0]], "relaxed_in": "r²SCAN", "starting_structure": "a calculated one from the Alexandria database"}, "values": {"plasma_frequency_eV": 1.87, "rms_fermi_velocity_1e5_m_per_s": 4.26, "resistivity_times_mean_free_path_1e-16_ohm_m2": 67.5, "lowest_plasma_frequency_eV": 0.46, "highest_plasma_frequency_eV": 2.63, "resistivity_times_mean_free_path_along_best_axis_1e-16_ohm_m2": 33.2, "resistivity_times_mean_free_path_along_worst_axis_1e-16_ohm_m2": 734}, "ground_state": {"method": "r²SCAN", "program": "dft", "energy_above_hull_meV_per_atom": 0, "magnetic_order": "none"}, "notes_on_the_results": {"notes": ["The plasma frequency is 2.63 eV along a, 1.83 along c and 0.46 along b, with a root mean square of 1.87. On their own k-mesh, these sums have 0.16 states per eV and atom at the Fermi level.", "The resistivity times λ is 33.2 × 10⁻¹⁶ Ω m² along a, 77.2 along c and 734 along b, with a harmonic mean of 67.5."]}, "run_times": {"this_property": ["r²SCAN single point with band energies, 7 runs (12 atoms, 160 k-points): from 12 s (bands at 65 k-points) to 36 s (bands at 930 k-points) on 16 vCPUs (AMD EPYC), summing to 2.2 min.", "BoltzTraP2, band interpolation and Boltzmann transport, 4 runs (12 atoms): from 3 s (5 bands, 152 irreducible k-points) to 6 s (5 bands, 930 irreducible k-points) on 4 vCPUs (AMD EPYC), summing to 16 s.", "Together these used 37 vCPU-minutes."]}}